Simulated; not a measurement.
{"formula": "C10H12Br2O4", "space_group": "P2_1/c", "property": "spin–orbit splittings at the band edges", "method": {"name": "r²SCAN with spin–orbit coupling", "program": "dft", "known_error": "In our tests on 11 semiconductors with no atom heavier than tellurium, r²SCAN's split-off energies were typically 5% under the measured ones (in Carrier and Wei, arXiv:cond-mat/0403409), while its gaps are usually too narrow, and its spin splittings have had only one test against measurement (Sakano et al., arXiv:1205.3005)."}, "notes": ["The bands, and so the gap, were made self-consistent with spin–orbit coupling, with no atom moved.", "The crystal has an inversion, which with time reversal keeps every level twofold, so no band's spins are split.", "Coordinates of k are in the reciprocal axes of the conventional cell.", "The remaining notes are on the crystal's structure and ground state.", "In a crystal of molecules, the gap in r²SCAN+rVV10 was typically 35 to 45% narrower than by G₀W₀ in our tests."], "structure": {"cell": {"a": 13.666, "b": 5.403, "c": 7.938, "beta": 99.13}, "sites": [["C", "4e", 0.0128, 0.1175, 0.4663], ["C", "4e", 0.0885, 0.1601, 0.3796], ["C", "4e", 0.1594, 0.5258, 0.8386], ["C", "4e", 0.3004, 0.586, 0.7083], ["C", "4e", 0.3486, 0.0271, 0.0707], ["H", "4e", 0.0337, 0.7732, 0.0122], ["H", "4e", 0.1009, 0.1535, 0.8369], ["H", "4e", 0.2665, 0.7613, 0.6625], ["H", "4e", 0.296, 0.0793, 0.9591], ["H", "4e", 0.3535, 0.6203, 0.8239], ["H", "4e", 0.4046, 0.5973, 0.5352], ["O", "4e", 0.1625, 0.7443, 0.8769], ["O", "4e", 0.2248, 0.0787, 0.2494], ["Br", "4e", 0.4214, 0.1682, 0.6482]], "relaxed_in": "r²SCAN+rVV10", "starting_structure": "a measured one from the Crystallography Open Database"}, "values": {"r²SCAN_gap_without_the_coupling_eV": 2.78, "r²SCAN_gap_with_the_coupling_eV": 2.78, "valence_top_at": "near k = (0.42, 0, 0.25)", "conduction_bottom_at": "zone-boundary point k = (0.5, 0, 0)", "valence_spin_splitting_meV": 0, "valence_spin_splitting_coefficient_α_eV_Å": 0, "conduction_spin_splitting_meV": 0, "conduction_spin_splitting_coefficient_α_eV_Å": 0}, "ground_state": {"method": "r²SCAN+rVV10", "program": "dft", "energy_above_hull_meV_per_atom": 244, "magnetic_order": "none"}, "notes_on_the_results": {"notes": ["Without the coupling, neither edge is a threefold level that lies clear of the other bands, so no split-off energy is given.", "The remaining notes are on the crystal's structure and ground state.", "Its volume ends 8% smaller than in the measured structure from which it began. The calculation leaves out thermal and zero-point expansion."]}, "run_times": {"this_property": ["r²SCAN single point, 2 runs (56 atoms): 4 s (18 k-points) and 8 s (72 k-points) on 16 vCPUs (AMD EPYC).", "r²SCAN single point with band energies, 2 runs (56 atoms, 18 k-points): 9 s (bands at 23 k-points) and 17 s (bands at 56 k-points) on 16 vCPUs (AMD EPYC).", "r²SCAN+SOC single point with band energies (56 atoms, 18 k-points, with a search for the band edges over many further k-points): 19 s on 16 vCPUs (AMD EPYC).", "Together these used 15 vCPU-minutes."]}}